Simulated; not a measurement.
{"formula": "Ti2NiPdCu2In2", "space_group": "P-4m2", "property": "orbital make-up of the electronic states", "method": {"name": "r²SCAN, with Löwdin's projections of the states", "program": "our DFT code", "known_error": "In our tests on 61 crystals, our DFT code and VASP agreed within 0.05 eV on a centre and 1 point on a share nine times in ten, but another choice of orbitals often changes a share by 10 to 60% of itself, and typically moves a centre by 0.1 eV, or by 0.3 for an early metal's d and 0.7 for a metal's p."}, "notes": ["Our DFT code projects the states on free atoms' orbitals, made orthogonal by Löwdin's method, and our own script averages over energy, so counts and shares are approximate.", "A shell's centre is the mean energy of the middle 80% of its filled states, over all its element's atoms, and its marks are the means around their 10% and 90% points. Its count includes its share of the bonds, so a formally empty shell has one too.", "Energies are from the Fermi level, and states are counted down to −12 eV, or −17 for Ti 3d, In 5s and In 5p. A shell may have gaps between its marks, so its centre is a mean and needn't be a level. Weight in a distant band can pull a mark far out, and the centre too.", "Densities of states are of both spins, and are converged to about 5%, except beside narrow peaks and in dips. Those at the Fermi level are averaged over about 0.1 eV, so beside a steep edge they take in its tail.", "The rest of the states lies in shells that aren't named, such as most elements' outer s, or in no orbital, as between the atoms. Most metals' empty p shells aren't projected on, so their neighbours' counts and shares take in part of that weight.", "These states are calculated without spin–orbit coupling, which would split In 5p."], "structure": {"cell": {"a": 4.368, "c": 6.306}, "sites": [["Ti", "2g", 0, 0.5, 0.2386], ["Ni", "1a", 0, 0, 0], ["Pd", "1c", 0.5, 0.5, 0.5], ["Cu", "1b", 0.5, 0.5, 0], ["Cu", "1d", 0, 0, 0.5], ["In", "2g", 0, 0.5, 0.758]], "relaxed_in": "r²SCAN", "starting_structure": "a calculated one from the Open Quantum Materials Database"}, "values": {"filled_shells": {"Ti 3d": {"electrons_per_atom": 2.9, "centre_eV": -1.87, "lower_mark_eV": -4.8, "upper_mark_eV": -0.2}, "Ni 3d": {"electrons_per_atom": 8.9, "centre_eV": -1.94, "lower_mark_eV": -3.0, "upper_mark_eV": -0.9}, "Pd 4d": {"electrons_per_atom": 9.3, "centre_eV": -3.69, "lower_mark_eV": -5.0, "upper_mark_eV": -2.2}, "Cu 3d": {"electrons_per_atom": 9.7, "centre_eV": -3.38, "lower_mark_eV": -4.2, "upper_mark_eV": -2.3}, "In 5s": {"electrons_per_atom": 1.2, "centre_eV": -6.72, "lower_mark_eV": -8.6, "upper_mark_eV": -2.4}, "In 5p": {"electrons_per_atom": 2.8, "centre_eV": -3.24, "lower_mark_eV": -6.0, "upper_mark_eV": -0.7}}, "states_at_the_fermi_level_per_eV_per_atom": 0.46, "mean_states_per_eV_per_atom_in_ranges_from_the_fermi_level": {"−1.5 to 0 eV": 0.68, "−0.3 to 0 eV": 0.67, "0 to 0.3 eV": 0.3, "0 to 1.5 eV": 0.89}, "shares_at_the_fermi_level_percent": {"Ti 3d": 58, "In 5p": 11, "Ni 3d": 11, "Cu 3d": 7, "Pd 4d": 4, "In 5s": 1, "the rest": 7}, "states_at_the_fermi_level_per_eV_per_atom_of_its_element": {"Ti 3d": 1.07, "Ni 3d": 0.4, "Pd 4d": 0.15, "Cu 3d": 0.14, "In 5s": 0.012, "In 5p": 0.21}}, "ground_state": {"method": "r²SCAN", "program": "our DFT code", "energy_above_hull_meV_per_atom": 26, "magnetic_order": "none"}, "notes_on_the_results": {"notes": ["Within 1.5 eV of the Fermi level the density of states, per eV and atom and averaged over about 0.1 eV, is highest (2.24) at +1.20 eV. It stays above half of that from +0.98 to +1.43 eV. Within 1.5 eV of the Fermi level it is lowest (0.25) at +0.25 eV."]}, "run_times": {"this_property": ["Our DFT code, r²SCAN single point with density of states (8 atoms, 384 k-points, 2,475-point k-mesh for the density of states): 26 s on 16 vCPUs (AMD EPYC)."]}}